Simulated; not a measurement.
{"title": "A matched pair for the selective deposition of Ru: Ru(EtCp)₂, with SiMe₂(NMe₂)₂ as the inhibitor, on Ru(0001) and on HfO₂", "precursor": "Ru(EtCp)₂ [bis(ethylcyclopentadienyl)ruthenium]", "inhibitor": "SiMe₂(NMe₂)₂ [bis(dimethylamino)dimethylsilane]", "co-reactant": "H₂ [hydrogen]", "series": ["Selective deposition: each precursor, after SiMe₂(NMe₂)₂ [bis(dimethylamino)dimethylsilane], on two surfaces. The first is bare Ru(0001), and the second is amorphous HfO₂ with 6.7 OH per nm²", "Selective deposition: Ru(EtCp)₂ [bis(ethylcyclopentadienyl)ruthenium], after each inhibitor, on two surfaces. The first is bare Ru(0001), and the second is amorphous HfO₂ with 6.7 OH per nm²", "Selective deposition: Ru(EtCp)₂ [bis(ethylcyclopentadienyl)ruthenium], after SiMe₂(NMe₂)₂ [bis(dimethylamino)dimethylsilane], on two surfaces. The first is bare Ru(0001), and the second is each member in turn"], "method": "Plane-wave PAW DFT, on periodic slabs. Learned potentials quenched any glass and proposed the poses and paths, and r²SCAN+rVV10 refined the lowest, so it gives the structures, bond lengths and charges. The other functionals' energies are single points on those structures, with hybrids only where the slab has a gap. A lower pose or path may exist, and only a few sorts of first reaction were searched. On a layer those were up to three sorts at what is left of the surface, and one attack on the inhibitor.", "known_errors": "Such calculations failed our test of whether they predict a measured selectivity. A kinetic rule, which we fixed beforehand, turned their energies into a call of growth on one surface, on the other, or with no selectivity. It was right for 22 of 50 published cases (44%), where always saying “no selectivity” is right for 25. Of the 25 selective cases it got 6 and had 3 backwards, and it called 9 of the other 25 selective. Where all the functionals agreed it was right for 19 of 38. On 24 further cases it got 11, as does that same guess. This tests the slabs, the energies and that rule together, and says nothing of any one energy's accuracy. The simpler comparisons of rates that are given here weren't tested themselves, and neither they nor the methods' agreement should be read as a forecast of whether or where a film grows. Each surface is one small, ideal patch, which is taken to stay as it is. A rate is that of the most reactive site that was found, however scarce, so a face with few such sites can seem as reactive as one with many. Steps, grain boundaries, dirt, later reactions, the precursor's decomposition in the gas and the growth of nuclei are left out, so a ratio of first steps' rates isn't a film's selectivity. This method's transition states missed our check against measurements: r²SCAN+rVV10 put 18 of 19, mostly of small molecules on silicon and metals, lower against the gas than experiments do, and was off by 0.38 eV on average (76% of their mean size, or 3.7 decades in a rate at 250 °C), and rev-vdW-DF2 by 0.30 eV (59%). A second check judged r²SCAN+rVV10's mean errors by pass marks that we fixed beforehand. Its measurements are mostly of small molecules, and its desorptions mostly of weakly bound ones, near 200 K. The 55 free-energy barriers to desorption from metals were 22% off, mostly too high, which passes, but is no better than guessing one value for all (rev-vdW-DF2 was 30% off, mostly too low, and misses). Without Au and Ag r²SCAN+rVV10's error is 32%, which would miss. The 31 on bare oxides and graphite were 18% off, which passes (rev-vdW-DF2 was 29% off, and misses). The 20 prefactors of desorption were 1.5 decades off, mostly too high, which only just passes, but is no better than guessing one value for all. The 16 free-energy barriers to a first reaction on metals were 26% off, mostly too low, which misses (rev-vdW-DF2 was 26% off, mostly too low, and misses). The 14 free-energy barriers to a layer's decomposition on metals were 51% off, mostly too high, which misses, and is no better than guessing one value for all (rev-vdW-DF2 was 50% off, and misses). The worst was four times too high, in a perfect layer that left its fragments no free site, and 3 more layers gave no value. The 10 chances that a precursor reacts at a collision were 4.2 decades off, too high in 8, which misses, and is no better than guessing one value for all (rev-vdW-DF2 was 4.0 decades off, too high in 8, and misses). About half of those references are our estimates from the dose that saturates a face, whereas the calculation is for its best site. The 12 chances that H₂ or CH₄ reacts at a collision with a metal were 1.6 decades off, too high in 12, which passes (rev-vdW-DF2 was 1.0 decades off, too high in 10, and passes). The 43 full layers' densities were 27% off, which misses. On metals the outcome was right for 42 of 43 molecules that react on heating, and 18 of 27 that leave whole, which misses. Another 5 of its slowest cases hadn't ended. No rate was checked for a precursor of Mo, Ru or Hf, on a native oxide, or for any precursor on a layer.", "definitions": "Energies are electronic ones, in eV, with no zero-point term. A binding energy, a top and a reaction energy count from the surface and the molecule apart, and are negative where they lie lower. A reaction's top is its highest saddle, or what stands in for one, and its products may lie higher still. Its barrier is that top above the whole molecule's bound state, as it's given. No barrier was searched between that state and the gas or a path's start, so the desorption barrier is taken as the binding's size. A reaction's values are those of the site where its path was followed, and its product may lie lower at another. A table of the fastest reaction's rates takes each method's own fastest at each temperature. But on a layer each reaction's way in from the gas was followed too, and gives the top where it's the harder step. A layer's loss counts from the intact layer, with any co-reactant apart. It's that of one of the better-held molecules, so a weaker one may go sooner, and the last ones later. A method that has no value for it is given r²SCAN+rVV10's in the fates. Those and the uptakes are a freshly dosed layer's, before any co-reactant. A star marks what is bound to the surface, and ·H a molecule or ligand that has taken up a hydrogen.", "rates": {"about": "Rates are by transition-state theory, from each named method's energies on r²SCAN+rVV10's structures, with a value for each temperature. The spread is the range of the methods' logarithms. rev-vdW-DF2 and optB88-vdW are close kin, so their agreement shows little. Gases are ideal, with their translation, rigid rotation, symmetry number and spin. Calculated vibrations are r²SCAN+rVV10's harmonic ones, of the whole molecule and of the surface's light atoms that it engages. A small imaginary one counts as real, and any under 50 cm⁻¹ is raised to that. Estimated vibrations come from a rule of ours, which turns a gas's rigid motions into soft vibrations and is fitted to calculated ones, so their prefactors are only typical ones. On 919 calculated states, most of them outside that fit, it misses the free energy's thermal part by 12% on average (about 13-fold in a rate at 280 °C), and by far more with bulky ligands, so it's shifted to match a like calculated state where there is one. For a bulky precursor that is bonded or reacting on an insulator's layer, that shift instead comes from fits of ours to how tightly its structure is held, made on about 4,000 calculated states. With each face left out in turn, they miss those states' thermal part by 5% on average (about threefold in a rate at 250 °C). They're less sure in the most crowded states, and at a top that is no saddle. On a conductor's layer the same fits are used, and are less sure, since they were made on insulators. They're corrected there by half of their mean miss on the clean face, for that precursor or else for others. Every site is taken to cover 0.2 nm², to match the calculated one, to ignore its neighbours and to trap each molecule that strikes it while it's empty. Desorption follows from that by detailed balance. “At once” marks a constant over kT/h, about 10¹³ s⁻¹, where this theory fails and no spread is given. A reaction's rate is how fast an unreacted site is converted for good, if that were its only reaction. A product can fall back until its by-product leaves, or until a further step uses it up, which is assumed to take a second. Only the time that a site spends unreacted is counted, so a rate can exceed that step's. A layer's group that leaves as a molecule counts as lost only once it's in the gas. An H atom that splits off an arriving molecule on a metal is assumed not to return. The rate includes the wait for a molecule, so it can't exceed the collisions, and methods that all reach that limit may still differ on the barrier. Tunnelling, other conformers and a weakly bound molecule's free gliding are left out, so the spread isn't the whole error. These are single steps on an ideal face, and not rates of growth.", "celsius": [150, 250, 350], "pressures_Pa": {"precursor": 10, "inhibitor": 100, "co-reactant": 100}}, "surfaces": {"Ru(0001)": {"is": "bare Ru(0001)", "work_function_eV": {"r²SCAN+rVV10": 5.15}}, "HfO₂": {"is": "amorphous HfO₂ with 6.7 OH per nm²", "note": "This is one patch of 1.2 nm² of one glass, whose sites differ from each other and from other patches'.", "slab's_band_edges_from_the_vacuum_eV": {"r²SCAN+rVV10": {"highest_filled": -5.69, "lowest_empty": -1.4}, "HSE06-D3(BJ)": {"highest_filled": -6.39, "lowest_empty": -1.07}}}}, "precursor_on_the_clean_surfaces": {"Ru(0001)": {"cell": "1.01 nm², 64 atoms before the gas, 3×3 k-points and 510 eV", "doubts": ["Some of these results are doubtful; see the notes after them."], "whole_molecule": {"held_by": "3 bonds between its Ru and the face's Ru and 5 bonds between its C and the face's Ru", "shortest_distances_Å": {"its Ru to the face's Ru": 2.56, "its C to the face's Ru": 2.14}, "its_most_stretched_bond": "Ru–C, by 114%", "bader_charge_of_the_bound_molecule_e": -0.38, "binding_energy_eV": {"r²SCAN+rVV10": -3.15, "rev-vdW-DF2": -2.7, "optB88-vdW": -2.62, "spread": "0.53 eV (17%)"}, "vibrations": "calculated", "desorption": {"log10_prefactor_per_second_at_250_C": 18.1, "log10_rate_constant_per_second": {"r²SCAN+rVV10": [-20.3, -13.0, -8.0], "rev-vdW-DF2": [-15.0, -8.6, -4.3], "optB88-vdW": [-14.0, -7.9, -3.7], "spread": [6.3, 5.1, 4.3]}}}, "fastest_reaction_by_r²SCAN+rVV10_at_250_C": {"equation": "Ru(EtCp)₂ → C₁₄H₁₇Ru* + H*, by C–H scission", "doubts": ["Its top is the highest structure on the lowest way through all that DFT's search calculated, and may be no true saddle.", "Some of these results are doubtful; see the notes after them."], "sort": "scission of one of its C–H bonds", "lengths_at_its_top_Å": {"C–H, parting": 1.44}, "bader_charge_of_the_gas's_atoms_at_its_end_e": -0.59, "barrier_eV": {"r²SCAN+rVV10": 0.21, "rev-vdW-DF2": 0.18, "optB88-vdW": 0.22, "spread": "0.04 eV (19%)"}, "reaction_energy_eV": {"r²SCAN+rVV10": -3.94, "rev-vdW-DF2": -3.44, "optB88-vdW": -3.31, "spread": "0.63 eV (16%)"}, "vibrations": "calculated", "log10_prefactor_per_second_at_250_C": 13.0, "notes_on_the_results": {"doubts": ["An approximate top stands in for its transition state, so its rate is rough.", "On its path the molecule comes near its periodic image, so the values include that contact."]}}, "log10_rate_of_the_fastest_reaction_per_site_per_second": {"r²SCAN+rVV10": [4.2, 4.1, 4.1], "rev-vdW-DF2": [4.2, 4.1, 4.1], "optB88-vdW": [4.2, 4.1, 4.1], "spread": [0.0, 0.0, 0.0]}, "other_reactions": [{"equation": "Ru(EtCp)₂ → Ru(EtCp)* + EtCp*", "no_result": "DFT followed it, but its top, its product or its rate was unsound, so its values are left out. As calculated it wasn't clearly faster than those that are given, though it might be."}], "notes_on_the_results": {"doubts": ["The bound molecule comes within 2.3 Å of its periodic image, so its energy includes that contact.", "The bound molecule has a bond far longer than in the gas (Ru–C, by 114%), so it's only loosely called whole. Its binding, and the barriers that count from it, are those of a molecule that has already opened or partly come apart."]}}, "HfO₂": {"cell": "1.19 nm², 105 atoms before the gas, 1×1 k-points and 540 eV", "doubts": ["Some of these results are doubtful; see the notes after them."], "whole_molecule": {"held_by": "no bond or hydrogen bond, going by distances", "shortest_distances_Å": {"its H to the face's Hf": 2.99}, "bader_charge_of_the_bound_molecule_e": 0.01, "binding_energy_eV": {"r²SCAN+rVV10": -1.4, "rev-vdW-DF2": -1.16, "optB88-vdW": -1.54, "HSE06-D3(BJ)": -1.65, "ωB97M-V": -1.52, "spread": "0.49 eV (35%)"}, "vibrations": "calculated", "desorption": {"log10_prefactor_per_second_at_250_C": 17.6, "log10_rate_constant_per_second": {"r²SCAN+rVV10": [2.2, 5.2, 7.2], "rev-vdW-DF2": [5.0, 7.5, 9.1], "optB88-vdW": [0.5, 3.8, 6.0], "HSE06-D3(BJ)": [-0.7, 2.8, 5.2], "ωB97M-V": [0.8, 4.0, 6.2], "spread": [5.7, 4.7, 3.9]}}}, "fastest_reaction_by_r²SCAN+rVV10_at_250_C": {"equation": "O–H* + Ru(EtCp)₂ → O–Ru(EtCp)* + EtCpH", "sort": "exchange of its EtCp with the face's O–H", "lengths_at_its_top_Å": {"O–H, parting": 1.8, "H–C, forming": 1.14, "Ru–O, forming": 2.99}, "barrier_eV": {"r²SCAN+rVV10": 2.07, "rev-vdW-DF2": 1.98, "optB88-vdW": 1.95, "HSE06-D3(BJ)": 2.37, "ωB97M-V": 2.43, "spread": "0.48 eV (23%)"}, "reaction_energy_with_the_by_product_in_the_gas_eV": {"r²SCAN+rVV10": 1.28, "rev-vdW-DF2": 1.4, "optB88-vdW": 1.08, "HSE06-D3(BJ)": 1.24, "ωB97M-V": 1.3, "spread": "0.32 eV (25%)"}, "desorption_barrier_of_the_by_product_eV": {"r²SCAN+rVV10": 1.38, "rev-vdW-DF2": 1.33, "optB88-vdW": 1.45, "HSE06-D3(BJ)": 1.23, "ωB97M-V": 1.15, "spread": "0.30 eV (22%)"}, "vibrations": "calculated", "log10_prefactor_per_second_at_250_C": 11.8}, "log10_rate_of_the_fastest_reaction_per_site_per_second": {"r²SCAN+rVV10": [-13.1, -8.9, -7.6], "rev-vdW-DF2": [-12.7, -10.2, -8.8], "optB88-vdW": [-12.5, -7.1, -5.5], "HSE06-D3(BJ)": [-16.0, -10.6, -8.0], "ωB97M-V": [-16.5, -11.3, -9.5], "spread": [4.0, 4.2, 4.0]}, "other_reactions": [{"equation": "Ru(EtCp)₂ → Ru(EtCp)* + EtCp*", "doubts": ["Some of these results are doubtful; see the notes after them."], "r²SCAN+rVV10": {"reaction_energy_eV": 1.53}, "notes_on_the_results": {"doubts": ["At 250 °C its product mostly falls back.", "Its saddle is very loose, or another motion's."]}}], "notes_on_the_results": {"doubts": ["The bound molecule comes within 2.5 Å of its periodic image, so its energy includes that contact."]}}}, "inhibitor_on_the_clean_surfaces": {"Ru(0001)": {"cell": "1.01 nm², 64 atoms before the gas, 3×3 k-points and 510 eV", "whole_molecule": {"held_by": "2 bonds between its N and the face's Ru", "shortest_distances_Å": {"its N to the face's Ru": 2.3}, "its_most_stretched_bond": "Si–N, by 4%", "bader_charge_of_the_bound_molecule_e": 0.05, "binding_energy_eV": {"r²SCAN+rVV10": -2.08, "rev-vdW-DF2": -1.63, "optB88-vdW": -1.66, "spread": "0.45 eV (22%)"}, "vibrations": "calculated", "desorption": {"log10_prefactor_per_second_at_250_C": 20.5, "log10_rate_constant_per_second": {"r²SCAN+rVV10": [-3.6, 1.0, 4.1], "rev-vdW-DF2": [1.7, 5.3, 7.8], "optB88-vdW": [1.4, 5.0, 7.5], "spread": [5.3, 4.3, 3.7]}}}, "fastest_reaction_by_r²SCAN+rVV10_at_250_C": {"equation": "SiMe₂(NMe₂)₂ → C₆H₁₇N₂Si* + H*, by C–H scission", "doubts": ["Some of these results are doubtful; see the notes after them."], "sort": "scission of one of its C–H bonds", "lengths_at_its_top_Å": {"C–H, parting": 1.42}, "bader_charge_of_the_gas's_atoms_at_its_end_e": -0.55, "barrier_eV": {"r²SCAN+rVV10": 0.23, "rev-vdW-DF2": 0.26, "optB88-vdW": 0.39, "spread": "0.16 eV (70%)"}, "top_eV": {"r²SCAN+rVV10": -1.84, "rev-vdW-DF2": -1.37, "optB88-vdW": -1.27, "spread": "0.57 eV (31%)"}, "reaction_energy_eV": {"r²SCAN+rVV10": -2.75, "rev-vdW-DF2": -2.23, "optB88-vdW": -2.15, "spread": "0.60 eV (22%)"}, "vibrations": "calculated", "log10_prefactor_per_second_at_250_C": 12.3, "notes_on_the_results": {"doubts": ["Its reaction energy is that of a lower form of the product, to which no way was calculated."]}}, "log10_rate_of_the_fastest_reaction_per_site_per_second": {"r²SCAN+rVV10": [5.3, 5.3, 5.2], "rev-vdW-DF2": [5.3, 5.3, 5.2], "optB88-vdW": [5.3, 5.3, 5.2], "spread": [0.0, 0.0, 0.0]}, "other_reactions": [{"equation": "SiMe₂(NMe₂)₂ → SiMe₂(NMe₂)* + NMe₂*", "r²SCAN+rVV10": {"reaction_energy_eV": -2.41}, "notes_on_the_results": {"doubts": ["At 250 °C its product mostly falls back."]}}]}, "HfO₂": {"cell": "1.19 nm², 105 atoms before the gas, 1×1 k-points and 540 eV", "whole_molecule": {"held_by": "1 bond between its N and the face's Hf", "shortest_distances_Å": {"its N to the face's Hf": 2.64}, "its_most_stretched_bond": "Si–N, by 5%", "bader_charge_of_the_bound_molecule_e": 0.03, "binding_energy_eV": {"r²SCAN+rVV10": -1.23, "rev-vdW-DF2": -0.95, "optB88-vdW": -1.27, "HSE06-D3(BJ)": -1.35, "ωB97M-V": -1.39, "spread": "0.44 eV (36%)"}, "vibrations": "calculated", "desorption": {"log10_prefactor_per_second_at_250_C": 19.9, "log10_rate_constant_per_second": {"r²SCAN+rVV10": [6.8, 9.3, 11.0], "rev-vdW-DF2": [10.1, 12.0, "at once"], "optB88-vdW": [6.4, 9.0, 10.7], "HSE06-D3(BJ)": [5.3, 8.1, 10.0], "ωB97M-V": [5.0, 7.8, 9.7], "spread": [5.1, 4.2, null]}}}, "fastest_reaction_by_r²SCAN+rVV10_at_250_C": {"equation": "O–H* + SiMe₂(NMe₂)₂ → O–SiMe₂(NMe₂)* + HNMe₂", "sort": "exchange of its NMe₂ with the face's O–H", "lengths_at_its_top_Å": {"O–H, parting": 1.02, "H–N, forming": 1.61, "Si–O, forming": 2.42}, "barrier_eV": {"r²SCAN+rVV10": 0.66, "rev-vdW-DF2": 0.56, "optB88-vdW": 0.65, "HSE06-D3(BJ)": 0.81, "ωB97M-V": 0.82, "spread": "0.26 eV (39%)"}, "top_eV": {"r²SCAN+rVV10": -0.57, "rev-vdW-DF2": -0.39, "optB88-vdW": -0.61, "HSE06-D3(BJ)": -0.54, "ωB97M-V": -0.57, "spread": "0.22 eV (39%)"}, "reaction_energy_with_the_by_product_in_the_gas_eV": {"r²SCAN+rVV10": -1.39, "rev-vdW-DF2": -1.27, "optB88-vdW": -1.4, "HSE06-D3(BJ)": -1.47, "ωB97M-V": -1.35, "spread": "0.20 eV (14%)"}, "desorption_barrier_of_the_by_product_eV": {"r²SCAN+rVV10": 0.76, "rev-vdW-DF2": 0.74, "optB88-vdW": 0.87, "HSE06-D3(BJ)": 0.85, "ωB97M-V": 0.75, "spread": "0.13 eV (17%)"}, "vibrations": "calculated", "log10_prefactor_per_second_at_250_C": 11.0}, "log10_rate_of_the_fastest_reaction_per_site_per_second": {"r²SCAN+rVV10": [1.9, 0.8, 0.1], "rev-vdW-DF2": [-0.2, -0.9, -1.3], "optB88-vdW": [2.4, 1.2, 0.4], "HSE06-D3(BJ)": [1.3, 0.6, -0.1], "ωB97M-V": [1.3, 0.8, 0.0], "spread": [2.6, 2.1, 1.7]}, "other_reactions": [{"equation": "SiMe₂(NMe₂)₂ → SiMe₂(NMe₂)* + NMe₂*", "doubts": ["Some of these results are doubtful; see the notes after them."], "r²SCAN+rVV10": {"reaction_energy_eV": -0.83}, "notes_on_the_results": {"doubts": ["At 250 °C its product mostly falls back.", "Its reaction energy is that of a lower form of the product, to which no way was calculated."]}}]}}, "inhibitor_layers": {"Ru(0001)": {"form": "a layer of SiC₆H₁₇N₂ from SiMe₂(NMe₂)₂, held by C–Ru and N–Ru bonds (SiMe₂(NMe₂)₂ → SiC₆H₁₇N₂* + ½ H₂)", "molecules_in_the_cell": 3, "molecules_per_nm2": 1.9, "height_Å": 5.5, "bonds_to_the_face": {"C–Ru": {"for_each_molecule": 1.7, "mean_Å": 2.22}, "N–Ru": {"for_each_molecule": 1.3, "mean_Å": 2.29}}, "share_of_the_face_hidden_from_above": 0.93, "widest_opening_from_above_Å": 1.3, "widest_opening_with_one_missing_Å": 5.4, "energy_of_adding_the_first_eV": {"r²SCAN+rVV10": -2.2, "rev-vdW-DF2": -1.79, "optB88-vdW": -1.77, "spread": "0.43 eV (20%)"}, "loss_by_heat": {"equation": "C₆H₁₇N₂Si* → CH₂* + C₅H₁₅N₂Si*", "doubts": ["Only the scission of one of each molecule's Si–C bonds was searched. Its other bonds may part far sooner.", "Some of these results are doubtful; see the notes after them."], "top_eV": {"r²SCAN+rVV10": 0.22, "rev-vdW-DF2": 0.22, "optB88-vdW": 0.38, "spread": "0.16 eV (73%)"}, "reaction_energy_eV": {"r²SCAN+rVV10": -0.59, "rev-vdW-DF2": -0.53, "optB88-vdW": -0.32, "spread": "0.27 eV (46%)"}, "vibrations": "calculated and estimated", "log10_rate_of_crossing_its_top_per_molecule_per_second": {"r²SCAN+rVV10": [10.8, 11.1, 11.4], "rev-vdW-DF2": [10.8, 11.2, 11.4], "optB88-vdW": [8.9, 9.6, 10.1], "spread": [1.9, 1.6, 1.3]}, "notes_on_the_results": {"doubts": ["By r²SCAN+rVV10 at 250 °C its product mostly falls back, so its rate of crossing is an upper limit on its decomposing by this path.", "In C₆H₁₇N₂Si* → CH₂* + C₅H₁₅N₂Si* nothing was followed to the gas. Its products were reached by no joined path, and may still lie far above their lowest places. So the molecule may decompose nearly as fast as it crosses that top.", "Its reaction energy is that of a lower form of the product, to which no way was calculated."]}}, "loss_by_H₂": {"equation": "C₆H₁₇N₂Si* + H₂ → SiMe₂(NMe₂)₂ + H*", "doubts": ["Some of these results are doubtful; see the notes after them."], "top_eV": {"r²SCAN+rVV10": 0.23, "rev-vdW-DF2": 0.31, "optB88-vdW": 0.35, "spread": "0.12 eV (52%)"}, "reaction_energy_with_the_by_product_in_the_gas_eV": {"r²SCAN+rVV10": 0.63, "rev-vdW-DF2": 0.38, "optB88-vdW": 0.56, "spread": "0.25 eV (40%)"}, "vibrations": "calculated", "log10_rate_per_molecule_per_second": {"r²SCAN+rVV10": [0.7, 1.6, 2.1], "rev-vdW-DF2": [0.1, 0.9, 1.4], "optB88-vdW": [-0.5, 0.5, 1.1], "spread": [1.2, 1.1, 1.0]}, "notes_on_the_results": {"doubts": ["The layer is crowded, in that its weakest molecule gains 1.4 eV less than a lone one in r²SCAN+rVV10. Any one molecule's loss can relieve that, so a fast loss may only thin the layer."]}}}, "HfO₂": {"form": "a layer of SiC₄H₁₂N from SiMe₂(NMe₂)₂, held by Si–O bonds, in place of some of the face's H (SiMe₂(NMe₂)₂ + H* → SiC₄H₁₂N* + C₂H₇N)", "molecules_in_the_cell": 2, "molecules_per_nm2": 1.7, "height_Å": 3.8, "bonds_to_the_face": {"Si–O": {"for_each_molecule": 1.0, "mean_Å": 1.63}}, "hydrogen_bonds": {"the face's O–H to its N": {"for_each_molecule": 1.0, "mean_Å": 1.73}}, "share_of_the_face_hidden_from_above": 0.65, "widest_opening_from_above_Å": 3.9, "widest_opening_with_one_missing_Å": 8.4, "face's_protons_left_in_the_cell": {"O–H": 6}, "energy_of_adding_the_first_eV": {"r²SCAN+rVV10": -1.39, "rev-vdW-DF2": -1.26, "optB88-vdW": -1.4, "HSE06-D3(BJ)": -1.47, "ωB97M-V": -1.35, "spread": "0.21 eV (15%)"}, "loss_by_heat": {"equation": "C₄H₁₂NOSi* + H* → C₄H₁₃NOSi", "top_eV": {"r²SCAN+rVV10": 1.0, "rev-vdW-DF2": 1.06, "optB88-vdW": 1.05, "ωB97M-V": 0.95}, "note": "In r²SCAN+rVV10 its top is crossed far faster than this, and the rate is set by the escape of what leaves.", "reaction_energy_with_the_by_product_adsorbed_eV": {"r²SCAN+rVV10": 0.96, "rev-vdW-DF2": 1.02, "optB88-vdW": 0.99, "HSE06-D3(BJ)": 0.99, "ωB97M-V": 0.86, "spread": "0.16 eV (17%)"}, "reaction_energy_with_the_by_product_in_the_gas_eV": {"r²SCAN+rVV10": 2.64, "rev-vdW-DF2": 2.44, "optB88-vdW": 2.71, "HSE06-D3(BJ)": 2.67, "ωB97M-V": 2.68, "spread": "0.27 eV (10%)"}, "vibrations": "calculated", "log10_rate_per_molecule_per_second": {"r²SCAN+rVV10": [-11.4, -5.6, -1.7], "rev-vdW-DF2": [-9.0, -3.6, 0.0], "optB88-vdW": [-12.2, -6.2, -2.2], "HSE06-D3(BJ)": [-11.7, -5.9, -1.9], "ωB97M-V": [-11.9, -6.0, -2.0], "spread": [3.2, 2.6, 2.2]}}, "loss_by_H₂": {"equation": "C₄H₁₂NOSi* + H₂ → C₄H₁₃NOSi + H*", "top_eV": {"r²SCAN+rVV10": 1.4, "rev-vdW-DF2": 1.38, "optB88-vdW": 1.38, "HSE06-D3(BJ)": 1.29, "ωB97M-V": 1.42, "spread": "0.13 eV (9%)"}, "note": "In r²SCAN+rVV10 its top is crossed far faster than this, and the rate is set by the escape of what leaves.", "reaction_energy_with_the_by_product_adsorbed_eV": {"r²SCAN+rVV10": 0.89, "rev-vdW-DF2": 0.96, "optB88-vdW": 0.93, "HSE06-D3(BJ)": 0.76, "ωB97M-V": 0.82, "spread": "0.20 eV (22%)"}, "reaction_energy_with_the_by_product_in_the_gas_eV": {"r²SCAN+rVV10": 2.49, "rev-vdW-DF2": 2.38, "optB88-vdW": 2.64, "HSE06-D3(BJ)": 2.46, "ωB97M-V": 2.4, "spread": "0.26 eV (10%)"}, "vibrations": "calculated", "log10_rate_per_molecule_per_second": {"r²SCAN+rVV10": [-20.5, -14.7, -10.9], "rev-vdW-DF2": [-19.2, -13.7, -10.0], "optB88-vdW": [-22.3, -16.2, -12.1], "HSE06-D3(BJ)": [-20.1, -14.4, -10.6], "ωB97M-V": [-19.3, -13.8, -10.2], "spread": [3.1, 2.5, 2.1]}}}}, "precursor_on_a_full_layer": {"Ru(0001)": {"note": "These take the layer as given, though r²SCAN+rVV10 doesn't show it to stay at 150 or 250 or 350 °C.", "cell": "1.57 nm², with 178 atoms in the slab and its layer, 2×2 k-points and a cutoff of 510 eV", "not_searched": ["The clean face's reaction Ru(EtCp)₂ → Ru(EtCp)* + EtCp* wasn't searched here."], "whole_molecule": {"held_by": "no bond or hydrogen bond, going by distances", "shortest_distances_Å": {"its H to an inhibitor's N": 2.49}, "height_of_its_Ru_above_the_undisturbed_layer's_highest_heavy_atom_Å": 1.5, "bader_charge_of_the_bound_molecule_e": 0.01, "binding_energy_eV": {"r²SCAN+rVV10": -0.79, "rev-vdW-DF2": -0.65, "optB88-vdW": -0.9, "spread": "0.25 eV (32%)"}, "vibrations": "estimated", "desorption": {"log10_prefactor_per_second_at_250_C": 18.2, "log10_rate_constant_per_second": {"r²SCAN+rVV10": [10.2, 11.7, 12.8], "rev-vdW-DF2": [11.9, "at once", "at once"], "optB88-vdW": [8.8, 10.6, 11.8], "spread": [3.1, null, null]}}}, "fastest_reaction_by_r²SCAN+rVV10_at_250_C": {"equation": "Ru(EtCp)₂ → C₁₄H₁₇Ru* + H*, by C–H scission", "doubts": ["Some of these results are doubtful; see the notes after them."], "sort": "scission of one of its C–H bonds", "lengths_at_its_top_Å": {"C–H, parting": 1.52}, "barrier_eV": {"r²SCAN+rVV10": 1.01, "rev-vdW-DF2": 1.02, "optB88-vdW": 1.06, "spread": "0.05 eV (5%)"}, "reaction_energy_eV": {"r²SCAN+rVV10": -0.4, "rev-vdW-DF2": -0.16, "optB88-vdW": -0.4, "spread": "0.24 eV (60%)"}, "vibrations": "estimated", "log10_prefactor_per_second_at_250_C": 12.9, "notes_on_the_results": {"doubts": ["By r²SCAN+rVV10 at 250 °C its H could return within a second, so its rate holds only if that H is carried off.", "Its saddle wasn't followed down to the reactants and the products.", "The search moved inhibitors by up to 1.6 Å across the face, and the energies include that. No barrier to those moves was calculated, so the layer may block more than this shows."]}}, "log10_rate_of_the_fastest_reaction_per_site_per_second": {"r²SCAN+rVV10": [-2.8, -2.5, -2.3], "rev-vdW-DF2": [-4.7, -4.1, -3.6], "optB88-vdW": [-2.1, -2.0, -1.9], "spread": [2.6, 2.1, 1.7]}}, "HfO₂": {"cell": "1.19 nm², with 139 atoms in the slab and its layer, 1×1 k-points and a cutoff of 540 eV", "not_searched": ["The clean face's reaction Ru(EtCp)₂ → Ru(EtCp)* + EtCp* wasn't searched here."], "whole_molecule": {"held_by": "no bond or hydrogen bond, going by distances", "shortest_distances_Å": {"its H to the face's Hf": 3.22}, "height_of_its_Ru_above_the_undisturbed_layer's_highest_heavy_atom_Å": 0.8, "bader_charge_of_the_bound_molecule_e": 0.01, "binding_energy_eV": {"r²SCAN+rVV10": -0.8, "rev-vdW-DF2": -0.67, "optB88-vdW": -1.01, "HSE06-D3(BJ)": -0.9, "ωB97M-V": -0.93, "spread": "0.34 eV (42%)"}, "vibrations": "estimated", "desorption": {"log10_prefactor_per_second_at_250_C": 18.2, "log10_rate_constant_per_second": {"r²SCAN+rVV10": [10.1, 11.7, 12.7], "rev-vdW-DF2": [11.5, 12.8, "at once"], "optB88-vdW": [7.5, 9.6, 11.0], "HSE06-D3(BJ)": [8.9, 10.7, 11.9], "ωB97M-V": [8.5, 10.4, 11.6], "spread": [4.0, 3.2, null]}}}, "log10_rate_of_the_fastest_reaction_per_site_per_second": {"r²SCAN+rVV10": [-38.2, -31.3, -26.6], "rev-vdW-DF2": [-37.8, -30.9, -26.3], "optB88-vdW": [-32.0, -26.3, -22.4], "HSE06-D3(BJ)": [-39.5, -32.4, -27.5], "ωB97M-V": [-41.5, -33.9, -28.8], "spread": [9.5, 7.6, 6.4]}}}, "precursor_on_a_layer_with_one_molecule_missing": {"Ru(0001)": {"note": "These take the layer as given, though r²SCAN+rVV10 doesn't show it to stay at 150 or 250 or 350 °C.", "cell": "1.57 nm², with 152 atoms in the slab and its layer, 2×2 k-points and a cutoff of 510 eV", "not_searched": ["No further reaction was searched, since in the learned potential the precursor reacts freely with the face itself."], "whole_molecule": {"held_by": "no bond or hydrogen bond, going by distances", "shortest_distances_Å": {"its H to the face's Ru": 2.92}, "height_of_its_Ru_above_the_undisturbed_layer's_highest_heavy_atom_Å": 0.3, "bader_charge_of_the_bound_molecule_e": -0.09, "binding_energy_eV": {"r²SCAN+rVV10": -1.18, "rev-vdW-DF2": -1.0, "optB88-vdW": -1.32, "spread": "0.32 eV (27%)"}, "vibrations": "estimated", "desorption": {"log10_prefactor_per_second_at_250_C": 18.2, "log10_rate_constant_per_second": {"r²SCAN+rVV10": [5.5, 8.0, 9.6], "rev-vdW-DF2": [7.6, 9.7, 11.0], "optB88-vdW": [3.8, 6.6, 8.5], "spread": [3.8, 3.1, 2.5]}}}, "fastest_reaction_by_r²SCAN+rVV10_at_250_C": {"equation": "Ru(EtCp)₂ → C₁₄H₁₇Ru* + H*, by C–H scission", "doubts": ["Some of these results are doubtful; see the notes after them."], "sort": "scission of one of its C–H bonds", "lengths_at_its_top_Å": {"C–H, parting": 1.43}, "reaction_energy_eV": {"rev-vdW-DF2": -0.75, "optB88-vdW": -1.08}, "vibrations": "estimated", "log10_prefactor_per_second_at_250_C": 13.2, "notes_on_the_results": {"doubts": ["By r²SCAN+rVV10 at 250 °C its H could return within a second, so its rate holds only if that H is carried off.", "Its saddle wasn't followed down to the reactants and the products."]}}, "log10_rate_of_the_fastest_reaction_per_site_per_second": {"r²SCAN+rVV10": [4.2, 4.1, 4.0], "rev-vdW-DF2": [4.0, 3.2, 2.6], "optB88-vdW": [4.2, 4.1, 4.0], "spread": [0.2, 0.9, 1.4]}}}, "comparison": {"about": "These are calculated steps on ideal slabs, and no forecast of whether or where a film grows, even where the methods agree. A rule that we built on such steps called 22 of 50 published cases of selective deposition rightly (44%), where always saying “no selectivity” gets 25. What follows comes from the same states as the rates above. The precursor's uptake is how often an empty site gains it for at least a second. Where the bound molecule stays that long, every collision is assumed to count, less any that a calculated saddle before that state turns back. Otherwise it's the collisions times the chance of its likeliest reaction that leaves its central atom there. It has a range where a product can fall back or carry that atom off, or where the whole molecule, if it ignored its neighbours, would fill most sites but leaves within a second, as the further step that uses that state up takes a second or no time. Where r²SCAN+rVV10 has a by-product leave within that second, its calculated exit is the further step, and gives no range. By our own criterion the inhibitor stays where a lone molecule takes the layer's form within 100 s at 100 Pa, and then can't return to the gas within a second. A form that loses an H to a metal, or an acidic one to a bare metallic nitride's N or a metal's adsorbed O (whose hop to the metal is assumed), stays instead unless it's over 0.2 eV uphill in free energy, with that H adsorbed or gone as H₂ at 0.1 Pa, and always where we lack the H's energy. The layer is then taken to be complete, unless heat removes one of its molecules, or takes one over the top of a scission on a metal (other than a β hydrogen's), within a second, which may only thin it, and the precursor then has no rate. Nor has it where a form that wouldn't last crosses such a top, or loses one of two fragments other than H, sooner than it returns to the gas. Otherwise, where no form stays the surface is taken to be clean, though a few molecules may still break there, and where only another form does, whose layer wasn't calculated, the precursor has no rate. A layer is full by our own cut-off on what a further molecule gains, and a missing molecule's site is as it was before the inhibitor came. Further bonds, cross-links and reactions of a molecule's leftover ligands are left out, and only a few sorts of loss were searched. A form that has given off a by-product is assumed not to return, though on a hydroxylated oxide it might, by taking a neighbouring OH's proton.", "the_inhibitor's_fate": {"Ru(0001)": {"note": "These leave out a possible way of decomposing, which wasn't searched.", "r²SCAN+rVV10": ["thins or decomposes", "thins or decomposes", "thins or decomposes"], "rev-vdW-DF2": ["thins or decomposes", "thins or decomposes", "thins or decomposes"], "optB88-vdW": ["thins or decomposes", "thins or decomposes", "thins or decomposes"]}, "HfO₂": {"r²SCAN+rVV10": ["stays", "stays", "stays"], "rev-vdW-DF2": ["stays", "stays", "stays"], "optB88-vdW": ["stays", "stays", "stays"], "HSE06-D3(BJ)": ["stays", "stays", "stays"], "ωB97M-V": ["stays", "stays", "stays"]}}, "log10_of_the_precursor's_uptake_on_Ru(0001)_over_that_on_HfO₂": {"without the inhibitor": {"r²SCAN+rVV10": ["0.0 to 15.3", 13.0, 11.7], "rev-vdW-DF2": [16.9, 14.3, 12.9], "optB88-vdW": ["0.0 to 13.0", "0.0 to 10.7", 9.6], "spread": [16.9, 14.3, 3.3]}}, "at_250_C": {"the inhibitor": "By r²SCAN+rVV10, on Ru(0001) the inhibitor thins or decomposes, and on HfO₂ it stays. On Ru(0001) heat breaks up a better-held molecule of the layer in very roughly 10^-11 s (C₆H₁₇N₂Si* → CH₂* + C₅H₁₅N₂Si*, -0.6 eV), though its fragments may rejoin. What that leaves can differ from the calculated gap. On Ru(0001) H₂ removes a better-held molecule of the layer in about 10^-2 s (C₆H₁₇N₂Si* + H₂ → SiMe₂(NMe₂)₂ + H*, +0.6 eV), which may only thin it, as it's crowded. What that leaves can differ from the calculated gap. On HfO₂ one more molecule would still lower the free energy, by about 0.7 eV, so a real layer may be denser, and may block better. On HfO₂ each of its molecules keeps a reactive group on its Si, whose further reactions are left out.", "without the inhibitor": "By r²SCAN+rVV10, on Ru(0001) the precursor binds by 3.2 eV and stays, and is assumed to be taken up at every collision, which is an upper limit, as any barrier on its way in is left out. On Ru(0001) its bound state already has a bond far longer than in the gas, and so is partly reacted. On HfO₂ the precursor is taken up by reacting (O–H* + Ru(EtCp)₂ → O–Ru(EtCp)* + EtCpH), at about 10^-9 s⁻¹. Its calculated uptake is at least tenfold faster on Ru(0001) by r²SCAN+rVV10 and rev-vdW-DF2, but left undecided between the two by optB88-vdW."}}, "run_times": {"about": "Measured hours of all the calculations that this pair draws on, most of which other records share. A card is a GPU.", "programs": ["dft", "dft", "PET-MAD-S 1.6.0", "simple-dftd3 1.7"], "r²SCAN+rVV10": {"core_hours": 2233.08, "card_hours": 0.26}, "rev-vdW-DF2": {"core_hours": 190.74}, "optB88-vdW": {"core_hours": 206.39}, "HSE06-D3(BJ)": {"core_hours": 8.74, "card_hours": 0.38}, "ωB97M-V": {"core_hours": 87.33, "card_hours": 0.8}, "searches, and other runs": {"core_hours": 819.87, "card_hours": 0.32}}}